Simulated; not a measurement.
{"formula": "YNi5Ga7", "space_group": "Imm2", "property": "plasma frequency and Fermi velocity", "method": {"name": "r²SCAN", "program": "The DFT code and BoltzTraP2 26.3.1", "known_error": "In our tests on 28 metals, its plasma frequencies missed the measured ones by 13% in the median and were mostly too high, most of all in the magnets Fe and FeSn, at 1.7 and 2.6 times the measured."}, "notes": ["BoltzTraP2 interpolated the bands from 1408 irreducible k-points. The sums over the Fermi surface are at 300 K, without spin–orbit coupling. The plasma frequency is Drude's, unscreened. All electrons are taken to have one mean free path λ, which isn't calculated. Correlations that make electrons heavier are left out."], "structure": {"cell": {"a": 5.018, "b": 8.572, "c": 8.352}, "sites": [["Y", "2a", 0, 0, 0], ["Ni", "2b", 0, 0.5, 0.2724], ["Ni", "8e", 0.2471, 0.2596, 0.753], ["Ga", "2a", 0, 0, 0.355], ["Ga", "2a", 0, 0, 0.6617], ["Ga", "2b", 0, 0.5, 0.7373], ["Ga", "4d", 0, 0.2974, 0.4923], ["Ga", "4d", 0, 0.3439, 0.0209]], "relaxed_in": "r²SCAN", "starting_structure": "a calculated one from the Alexandria database"}, "values": {"plasma_frequency_eV": 2.69, "rms_fermi_velocity_1e5_m_per_s": 3.43, "resistivity_times_mean_free_path_1e-16_ohm_m2": 27.3, "lowest_plasma_frequency_eV": 2.07, "highest_plasma_frequency_eV": 3.53, "resistivity_times_mean_free_path_along_best_axis_1e-16_ohm_m2": 17.5, "resistivity_times_mean_free_path_along_worst_axis_1e-16_ohm_m2": 40.0}, "ground_state": {"method": "r²SCAN", "program": "dft", "energy_above_hull_meV_per_atom": 42, "magnetic_order": "none"}, "notes_on_the_results": {"notes": ["The plasma frequency is 3.53 eV along c, 2.22 along a and 2.07 along b, with a root mean square of 2.69. On their own k-mesh, these sums have 0.32 states per eV and atom at the Fermi level.", "The resistivity times λ is 17.5 × 10⁻¹⁶ Ω m² along c, 36.4 along a and 40.0 along b, with a harmonic mean of 27.3."]}, "run_times": {"this_property": ["r²SCAN single point with band energies, 8 runs (13 atoms, 256 k-points): from 16 s (bands at 89 k-points) to 52 s (bands at 704 k-points) on 16 vCPUs (AMD EPYC), summing to 4.8 min.", "BoltzTraP2, band interpolation and Boltzmann transport, 4 runs (13 atoms, 6 bands): from 3 s (89 irreducible k-points) to 10 s (1,408 irreducible k-points) on 4 vCPUs (Intel Xeon), summing to 21 s.", "Together these used 78 vCPU-minutes."]}}